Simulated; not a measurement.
{"fragment": "SiH2OC(CH3)(CHC(CH3)(O))", "formula": "SiC5H9O2", "face": "ScSi(010)", "about": "Part of a network of reactions for the thermal atomic layer deposition of ScSi on itself. The slab was cut from the crystal at rev-vdW-DF2's lattice (a = 3.975, b = 9.870, c = 3.658 Å), and is 7.6 Å thick, with its lowest 50% of atoms held and Sc and Si outermost. In rev-vdW-DF2 it had the lowest surface energy of 26 endings of 9 low-index faces that aren't polar, each in its smallest cell, at chemical potentials midway between those of the film's equilibria with its two neighbouring solids. In rev-vdW-DF2's tests of this slab with Cl, CO and an adatom, a finer k-mesh than the energies' moved an energy of adsorption by up to 0.01 eV (0.6%), a wider cell (where the site was the same) by 0.007 eV (0.3%), and more held layers by 0.02 eV (1.1%), where the percentages are of those energies' mean size. Its low work function can bring the program's warning of density in the vacuum, but 7.5 Å more vacuum moved the energies of HN(CH₃)₂, CH₃ and Br by at most 0.001 eV (0.1% of their binding).", "method": "Plane-wave PAW DFT. rev-vdW-DF2 made the structures and vibrations, from starts that learned potentials proposed, and r²SCAN+rVV10, optB88-vdW and RPBE are single points on those structures. optB88-vdW is close kin to rev-vdW-DF2, so their agreement shows little, and RPBE has no dispersion, so it binds large fragments too weakly. A star marks what is adsorbed. Each fragment is alone in its cell on a clean face, where a film that grows is crowded and rough. Energies are electronic, with no zero-point energy unless they say so. The slab is Sc32Si32, with its lowest 32 atoms held, in a cell of 1.16 nm² by 25 Å, with a dipole correction. Its k-mesh is 2×2 shifted for structures and 3×3 for energies, which are extrapolated from a Gaussian smearing of 0.2 eV. Each energy had a search for lower electronic states. rev-vdW-DF2's also tested for a magnet, and the other methods have spin only where it found one. Free molecules and solids were relaxed in rev-vdW-DF2 too, in cells and meshes of their own, and each method has one cutoff for them and the slab. Atoms count as bonded within 1.22 times the sum of their covalent radii plus 0.1 Å, and hollows of different stacking aren't told apart. Wavenumbers are with the slab held still, so by the reduced mass the stretch of a bond to one of its atoms is too low, by up to about half where that atom is much the lighter.", "search": "The learned potential PET-MAD relaxed 112 starts, which were made by docking it at random sites. It then tried 96 changes to the lowest. Another learned potential relaxed 144 more starts. DFT relaxed 5 of the proposed structures.", "known_errors": ["Against 9 binding energies of H, O and small molecules on Ru, Rh and Ir, derived from measurements, the mean absolute error was 0.33 eV (29% of the mean size) in rev-vdW-DF2, 0.49 (43%) in r²SCAN+rVV10, 0.33 (29%) in optB88-vdW and 0.29 (25%) in RPBE. In rev-vdW-DF2, all of them were too strong. RPBE's error is mostly that of NH₃ and two alkanes, which it binds too weakly or not at all. In rev-vdW-DF2, 7 differences between them of over 0.2 eV (0.61 on average) were 25% off, and 100% had the right sign. So rev-vdW-DF2 missed our pass mark (0.2 eV and 25%, with differences under 50% off and 85% right in sign). Trends between faces are barely tested. No measured case had a halogen, a precursor or a large ligand, or was on Mo or a compound.", "A random 75 early fragments were searched again, about three times as hard and from another seed. In rev-vdW-DF2 that found a state over 0.1 eV lower (3% of a mean formation energy) in 6 of them, by at most 0.8 eV. The larger ones among them had had about 50 to 65 starts on PET-MAD, where later ones have 112."], "first_starts_that_became_something_else_on_PET-MAD": {"cyclo[C(CH3)CHC(CH3)OSiH2O]*": 5, "acac* + SiH2*": 4, "cyclo[C(CH3)(O)CHC(CH3)OSiH2]*": 3, "SiH2OC(CH3)(CHCCH3)* + O*": 2, "others": 5}, "formation_energy_eV": {"reaction": "5 CH4(g) + 2 H2O(g) + SiH4(g) → SiH2OC(CH3)(CHC(CH3)(O))* + 9.5 H2(g)", "rev-vdW-DF2": 1.88, "r²SCAN+rVV10": 2.51, "optB88-vdW": 1.56, "RPBE": 4.59, "range": "3.03 eV, 115% of their mean size (0.95 eV without RPBE)", "signs": "agree"}, "in_rev-vdW-DF2": {"bonded": "C to 1 Sc (×3); O to 2 Sc; C to 2 Sc; O to 1 Sc; Si to 2 Sc; H to 1 Sc", "bonds_to_the_slab_Å": {"C5–Sc(s)": [2.54], "O6–Sc(s)": [2.04, 2.6], "C7–Sc(s)": [2.46], "C9–Sc(s)": [2.44, 2.67], "C10–Sc(s)": [2.82], "O14–Sc(s)": [2.25], "Si15–Sc(s)": [2.75, 3.27], "H17–Sc(s)": [2.16]}, "own_bonds_Å": {"C1–C5": 1.5, "C5–O6": 1.34, "C5–C7": 1.39, "C7–C9": 1.46, "C9–C10": 1.52, "C9–O14": 1.44, "O14–Si15": 1.77, "Si15–H16": 1.52, "Si15–H17": 1.6}, "bader_charge_e": -1.96, "bader_charges_e": {"C1": 0.03, "C5": 0.52, "O6": -1.23, "C7": -0.17, "C9": 0.14, "C10": -0.0, "O14": -1.33, "Si15": 1.42}, "work_function_eV": {"clean": 2.93, "with_it": 3.46}, "d_band_centre_of_the_bonded_atoms_when_clean_eV": 1.38, "largest_move_of_a_slab_atom_Å": 0.4, "wavenumbers_cm-1": "83 95 107 140 150 176 187 196 213 244 251 273 310 351 385 395 445 490 533 557 609 635 748 764 825 911 962 991 991 1004 1041 1065 1173 1216 1299 1345 1346 1390 1413 1422 1456 1497 1595 1961 2727 2917 2919 2965 3010 3021 3056", "poses_and_their_eV_above_it_on_the_structures_mesh": [["C to 1 Sc (×3); O to 2 Sc; C to 2 Sc; O to 1 Sc; Si to 2 Sc; H to 1 Sc", 0.0], ["C to 1 Sc (×3); O to 2 Sc; C to 2 Sc; H to 1 Sc (×2); O to 1 Sc; Si to 2 Sc and 1 Si", 0.04], ["O to 1 Sc (×2); C to 1 Sc (×2); C to 2 Sc; H to 1 Sc (×2); Si to 2 Sc", 0.06], ["C to 1 Sc (×3); O to 1 Sc (×2); C to 2 Sc; H to 1 Sc (×2); Si to 3 Sc and 1 Si", 0.15]], "structure_Å": "C1 0.00 0.00 3.36; H2 -0.37 -0.57 4.22; H3 -0.88 0.28 2.75; H4 0.49 0.91 3.73; C5 0.94 -0.85 2.56; O6 0.40 -1.83 1.83; C7 2.33 -0.71 2.62; H8 2.72 0.15 3.17; C9 3.27 -1.69 2.09; C10 3.10 -3.10 2.62; H11 2.05 -3.42 2.52; H12 3.41 -3.16 3.68; H13 3.73 -3.86 2.09; O14 4.67 -1.37 2.18; Si15 5.51 0.19 2.20; H16 5.52 0.41 3.71; H17 4.41 1.34 2.00; Sc(s) 1.85 -0.38 0.23; Sc(s) -0.49 -2.72 0.22; Sc(s) 4.65 -2.62 0.31; Sc(s) 7.22 -0.07 0.07; Sc(s) 4.37 2.45 0.15"}, "run_times": ["a search for a fragment's poses with the learned potential PET-MAD (81 atoms): 591 s on 16 vCPUs (AMD EPYC).", "relaxations with a learned potential, and not DFT (81 atoms): 21 s on one shared H100.", "rev-vdW-DF2 relaxation of a slab, 6 runs (64 to 81 atoms): 66 to 319 s each on 16 vCPUs (AMD EPYC, Intel Xeon).", "rev-vdW-DF2 single point on a slab, with a search for lower electronic states, 4 runs (64 to 81 atoms): 26 to 459 s each on 16 vCPUs (AMD EPYC, Intel Xeon).", "r²SCAN+rVV10 single point on a slab, with a search for lower electronic states, 2 runs (64 to 81 atoms): 99 to 441 s each on 16 vCPUs (AMD EPYC, Intel Xeon).", "optB88-vdW single point on a slab, with a search for lower electronic states, 2 runs (64 to 81 atoms): 34 to 44 s each on 16 vCPUs (AMD EPYC).", "RPBE single point on a slab, with a search for lower electronic states, 2 runs (64 to 81 atoms): 30 to 48 s each on 16 vCPUs (AMD EPYC, Intel Xeon).", "rev-vdW-DF2 force constants of an adsorbate by finite differences in the DFT code, 3 runs (81 atoms): 517 to 1,035 s each on 16 vCPUs (AMD EPYC, Intel Xeon)."]}